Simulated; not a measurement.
{"series": "The Pb–Rh system: Hall coefficients", "what_changes": "the structure, and the share of Rh where the formulas differ", "about": "These values are gathered from the members' own records, and the series may have further members that aren't given here. A pair of members is compared in the methods that have both. The methods disagree on it if two put it in opposite orders, each by more than any stated margin, and it's otherwise too close to tell if one is within that margin. Signs are counted likewise. A percentage is null where the mean size is within the margin. Agreement between methods doesn't show that they're right.", "quantities": [{"quantity": "the mean weak-field Hall coefficient at 295 K, for equal mean free paths, in 1e-10 m³/C", "methods_and_checks": ["Plane-wave PAW DFT, on perfect crystals at zero pressure, some of which may really be disordered, or stable only at another pressure or temperature. The main method is r²SCAN. Every method takes the main one's 0 K lattice. The transport is semiclassical, and the scattering isn't calculated: all states are assumed to have equal paths. The mean is a third of the Hall tensor's trace, and is negative for electrons. Our Hall coefficients missed their lab check, which was fixed beforehand for equal paths. In 15 nonmagnetic compounds at room temperature, two of them silicides and none an aluminide, the main method's differed from the measured ones by a median 59%, with one sign wrong, and 5 of 14 elements' signs were wrong too. For equal times the compounds' differed by 57%, with no sign wrong. With the phonons' own scattering they differed by 39%, with no sign wrong, in the 14 that gave a value. Most of the measurements are of films or were read off figures, and three doubtful ones were left out. Other studies of three of our worst misses, which we looked for only afterwards, differ from those used by up to tenfold and lie nearer to ours, so these figures may overstate our errors up to twofold."], "members": [{"member": "RhPb2 (I4/mcm)", "note": "In HSE06 the program warned of a possible lower state, with a gap or unpaired spins, though true metals can get that warning too. None was searched for. The mean Hall coefficient's sign depends on the scattering: r²SCAN's for equal paths is the opposite of that for equal times, and so may be wrong. In r²SCAN its bands' parts of the mean Hall coefficient for equal paths nearly cancel, so unequal scattering could change even its sign.", "r²SCAN": -0.202, "PBEsol": -0.836, "LAK": -0.131, "HSE06": -0.132, "r²SCAN with spin–orbit coupling": -0.28}, {"member": "Rh4Pb5 (Fmmm)", "note": "In HSE06 the program warned of a possible lower state, with a gap or unpaired spins, though true metals can get that warning too. None was searched for. For a field along at least one axis, the Hall coefficient's sign depends on the scattering.", "r²SCAN": 3.21, "PBEsol": 3.64, "LAK": 2.89, "HSE06": 2.97, "r²SCAN with spin–orbit coupling": 4.47}, {"member": "RhPb (P6/mmm)", "note": "In HSE06 the program warned of a possible lower state, with a gap or unpaired spins, though true metals can get that warning too. None was searched for. In r²SCAN its ρλ differs 7.5-fold between directions, so a polycrystal's Hall coefficient can lie far from this mean.", "r²SCAN": -7.82, "PBEsol": -7.61, "LAK": -8.05, "HSE06": -6.98, "r²SCAN with spin–orbit coupling": -8.85}], "agreement": {"margin": 0.05, "all methods": {"on_each_member's_sign": {"agree": 3, "disagree": 0}, "on_each_pair's_order": {"agree": 3, "disagree": 0}}, "PBEsol against r²SCAN": {"on_each_member's_sign": {"agree": 3, "disagree": 0}, "on_each_pair's_order": {"agree": 3, "disagree": 0}, "mean_difference": 0.002, "mean_absolute_difference_as_percent_of_the_mean_size": 11.3, "mean_absolute_difference_in_changes_between_members_as_percent_of_their_mean_size": 9.6}, "LAK against r²SCAN": {"on_each_member's_sign": {"agree": 3, "disagree": 0}, "on_each_pair's_order": {"agree": 3, "disagree": 0}, "mean_difference": -0.16, "mean_absolute_difference_as_percent_of_the_mean_size": 5.5, "mean_absolute_difference_in_changes_between_members_as_percent_of_their_mean_size": 3.5}, "HSE06 against r²SCAN": {"on_each_member's_sign": {"agree": 3, "disagree": 0}, "on_each_pair's_order": {"agree": 3, "disagree": 0}, "mean_difference": 0.223, "mean_absolute_difference_as_percent_of_the_mean_size": 10.2, "mean_absolute_difference_in_changes_between_members_as_percent_of_their_mean_size": 9.8}, "r²SCAN with spin–orbit coupling against r²SCAN": {"on_each_member's_sign": {"agree": 3, "disagree": 0}, "on_each_pair's_order": {"agree": 3, "disagree": 0}, "mean_difference": 0.0507, "mean_absolute_difference_as_percent_of_the_mean_size": 21.1, "mean_absolute_difference_in_changes_between_members_as_percent_of_their_mean_size": 20.8}}}, {"quantity": "the mean weak-field Hall coefficient at 295 K, for equal relaxation times, in 1e-10 m³/C", "methods_and_checks": ["Plane-wave PAW DFT, on perfect crystals at zero pressure, some of which may really be disordered, or stable only at another pressure or temperature. The main method is r²SCAN. Every method takes the main one's 0 K lattice. The transport is semiclassical, and the scattering isn't calculated: all states are assumed to have equal times. The mean is a third of the Hall tensor's trace, and is negative for electrons. Our Hall coefficients missed their lab check, which was fixed beforehand for equal paths. In 15 nonmagnetic compounds at room temperature, two of them silicides and none an aluminide, the main method's differed from the measured ones by a median 59%, with one sign wrong, and 5 of 14 elements' signs were wrong too. For equal times the compounds' differed by 57%, with no sign wrong. With the phonons' own scattering they differed by 39%, with no sign wrong, in the 14 that gave a value. Most of the measurements are of films or were read off figures, and three doubtful ones were left out. Other studies of three of our worst misses, which we looked for only afterwards, differ from those used by up to tenfold and lie nearer to ours, so these figures may overstate our errors up to twofold."], "members": [{"member": "RhPb2 (I4/mcm)", "note": "In HSE06 the program warned of a possible lower state, with a gap or unpaired spins, though true metals can get that warning too. None was searched for. The mean Hall coefficient's sign depends on the scattering: r²SCAN's for equal paths is the opposite of that for equal times, and so may be wrong. In r²SCAN its bands' parts of the mean Hall coefficient for equal paths nearly cancel, so unequal scattering could change even its sign.", "r²SCAN": 1.63, "PBEsol": 1.53, "LAK": 1.56, "HSE06": 1.15, "r²SCAN with spin–orbit coupling": 4.97}, {"member": "Rh4Pb5 (Fmmm)", "note": "In HSE06 the program warned of a possible lower state, with a gap or unpaired spins, though true metals can get that warning too. None was searched for. For a field along at least one axis, the Hall coefficient's sign depends on the scattering.", "r²SCAN": 1.72, "PBEsol": 1.73, "LAK": 1.46, "HSE06": 1.86, "r²SCAN with spin–orbit coupling": 3.92}, {"member": "RhPb (P6/mmm)", "note": "In HSE06 the program warned of a possible lower state, with a gap or unpaired spins, though true metals can get that warning too. None was searched for. In r²SCAN its ρλ differs 7.5-fold between directions, so a polycrystal's Hall coefficient can lie far from this mean.", "r²SCAN": -2.2, "PBEsol": -2.4, "LAK": -2.34, "HSE06": -1.23, "r²SCAN with spin–orbit coupling": -2.86}], "agreement": {"margin": 0.05, "all methods": {"on_each_member's_sign": {"agree": 3, "disagree": 0}, "on_each_pair's_order": {"agree": 2, "disagree": 1}}, "PBEsol against r²SCAN": {"on_each_member's_sign": {"agree": 3, "disagree": 0}, "on_each_pair's_order": {"agree": 3, "disagree": 0}, "mean_difference": -0.0967, "mean_absolute_difference_as_percent_of_the_mean_size": 5.6, "mean_absolute_difference_in_changes_between_members_as_percent_of_their_mean_size": 5.4}, "LAK against r²SCAN": {"on_each_member's_sign": {"agree": 3, "disagree": 0}, "on_each_pair's_order": {"agree": 2, "disagree": 1}, "mean_difference": -0.157, "mean_absolute_difference_as_percent_of_the_mean_size": 8.5, "mean_absolute_difference_in_changes_between_members_as_percent_of_their_mean_size": 4.8}, "HSE06 against r²SCAN": {"on_each_member's_sign": {"agree": 3, "disagree": 0}, "on_each_pair's_order": {"agree": 3, "disagree": 0}, "mean_difference": 0.21, "mean_absolute_difference_as_percent_of_the_mean_size": 28.6, "mean_absolute_difference_in_changes_between_members_as_percent_of_their_mean_size": 37.0}, "r²SCAN with spin–orbit coupling against r²SCAN": {"on_each_member's_sign": {"agree": 3, "disagree": 0}, "on_each_pair's_order": {"agree": 2, "disagree": 1}, "mean_difference": 1.63, "mean_absolute_difference_as_percent_of_the_mean_size": 111.7, "mean_absolute_difference_in_changes_between_members_as_percent_of_their_mean_size": 102.0}}}, {"quantity": "the transverse magnetoresistance at 295 K, in 10 T and for a path of 10 nm, in %", "methods_and_checks": ["Plane-wave PAW DFT, on perfect crystals at zero pressure, some of which may really be disordered, or stable only at another pressure or temperature. The main method is r²SCAN. Every method takes the main one's 0 K lattice. The transport is semiclassical, and the scattering isn't calculated: all states are assumed to have equal paths. It's a mean over three axes at right angles, and has no lab check."], "members": [{"member": "RhPb2 (I4/mcm)", "note": "In HSE06 the program warned of a possible lower state, with a gap or unpaired spins, though true metals can get that warning too. None was searched for.", "r²SCAN": 2.9, "PBEsol": 3.1, "LAK": 2.9, "HSE06": 2.9, "r²SCAN with spin–orbit coupling": 2.1}, {"member": "Rh4Pb5 (Fmmm)", "note": "In HSE06 the program warned of a possible lower state, with a gap or unpaired spins, though true metals can get that warning too. None was searched for.", "r²SCAN": 4.9, "PBEsol": 5.1, "LAK": 4.9, "HSE06": 4.8, "r²SCAN with spin–orbit coupling": 3.4}, {"member": "RhPb (P6/mmm)", "note": "In HSE06 the program warned of a possible lower state, with a gap or unpaired spins, though true metals can get that warning too. None was searched for.", "r²SCAN": 0.71, "PBEsol": 0.71, "LAK": 0.7, "HSE06": 0.64, "r²SCAN with spin–orbit coupling": 0.67}], "agreement": {"margin": 0.01, "all methods": {"on_each_member's_sign": {"agree": 3, "disagree": 0}, "on_each_pair's_order": {"agree": 3, "disagree": 0}}, "PBEsol against r²SCAN": {"on_each_member's_sign": {"agree": 3, "disagree": 0}, "on_each_pair's_order": {"agree": 3, "disagree": 0}, "mean_difference": 0.133, "mean_absolute_difference_as_percent_of_the_mean_size": 4.7, "mean_absolute_difference_in_changes_between_members_as_percent_of_their_mean_size": 4.8}, "LAK against r²SCAN": {"on_each_member's_sign": {"agree": 3, "disagree": 0}, "on_each_pair's_order": {"agree": 3, "disagree": 0}, "mean_difference": -0.00333, "mean_absolute_difference_as_percent_of_the_mean_size": 0.1, "mean_absolute_difference_in_changes_between_members_as_percent_of_their_mean_size": 0.2}, "HSE06 against r²SCAN": {"on_each_member's_sign": {"agree": 3, "disagree": 0}, "on_each_pair's_order": {"agree": 3, "disagree": 0}, "mean_difference": -0.0567, "mean_absolute_difference_as_percent_of_the_mean_size": 2.0, "mean_absolute_difference_in_changes_between_members_as_percent_of_their_mean_size": 2.4}, "r²SCAN with spin–orbit coupling against r²SCAN": {"on_each_member's_sign": {"agree": 3, "disagree": 0}, "on_each_pair's_order": {"agree": 3, "disagree": 0}, "mean_difference": -0.78, "mean_absolute_difference_as_percent_of_the_mean_size": 27.5, "mean_absolute_difference_in_changes_between_members_as_percent_of_their_mean_size": 34.8}}}]}